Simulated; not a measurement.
{"formula": "Ca2PbF8", "space_group": "C2/m", "property": "effective masses", "method": {"name": "r²SCAN without spin–orbit coupling or phonons, as the bare bands' conductivity masses, averaged over each edge's carriers at 300 K", "program": "The DFT code and BoltzTraP2 26.3.1", "known_error": "We have no test on bands as narrow as its holes', whose masses depend strongly on the functional, and whose real carriers often hop as small polarons, while in our tests the electrons' masses of 12 semiconductors were 8% off HSE06's."}, "notes": ["A carrier's mass is the harmonic mean over directions.", "The distance to the next band is the least at one k-point, among the states within 0.1 eV of the edge.", "Values are capped at 50 mₑ. A heavier mass is only rough, and the interpolation's noise can make it far too light.", "The remaining notes are on the crystal's structure and ground state.", "The gap of a halide in r²SCAN is typically 25 to 35% too narrow, by our tests."], "values": {"electron_mass_mₑ": 1.0, "electron_masses_by_direction_mₑ": {"at 30° from the normal to the ab plane": 0.82, "along b": 0.99, "at 9° from [10−1]": 1.6}, "electron_density_of_states_mass_mₑ": 1.0, "effective_density_of_conduction_states_at_300_K_per_cm3": 2.6e+19, "conduction_bottom_at": "Γ", "distance_to_the_next_conduction_band_eV": "over 5", "hole_mass_mₑ": 9.0, "hole_masses_by_direction_mₑ": {"along c": 3.3, "normal to the bc plane": 49, "along b": "over 50"}, "hole_density_of_states_mass_mₑ": 18, "effective_density_of_valence_states_at_300_K_per_cm3": 1.9e+21, "valence_top_at": "Γ", "distance_to_the_next_valence_band_eV": 0.0}, "structure": {"cell": {"a": 9.858, "b": 7.436, "c": 4.537, "beta": 108.37}, "sites": [["Ca", "4i", 0.3464, 0, 0.6422], ["Pb", "2a", 0, 0, 0], ["F", "4i", 0.1272, 0, 0.7239], ["F", "4i", 0.4133, 0, 0.1946], ["F", "8j", 0.144, 0.1916, 0.2586]], "relaxed_in": "r²SCAN", "starting_structure": "a calculated one from the Alexandria database"}, "ground_state": {"method": "r²SCAN", "program": "dft", "energy_above_hull_meV_per_atom": 30, "magnetic_order": "none"}, "notes_on_the_results": {"notes": ["Electrons, whose edge lies at Γ: 0.82 mₑ at 30° from the normal to the ab plane, 0.99 along b and 1.56 at 9° from [10−1], with a harmonic mean of 1.04. Their density-of-states mass, with all bands and valleys, is 1.03 mₑ. At the edge's own wavevector, the next band lies 5.99 eV higher. Among the states within 0.1 eV of the edge, that vertical distance falls to about 5.73 eV.", "Holes, whose edge lies at Γ: 3.32 mₑ along c, 49.1 normal to the bc plane and 76 along b, with a harmonic mean of 8.96. Their density-of-states mass, with all bands and valleys, is 17.8 mₑ. At the edge's own wavevector, the next band lies 0.01 eV lower. Among the states within 0.1 eV of the edge, that vertical distance falls to zero."]}, "run_times": {"this_property": ["r²SCAN single point with band energies (11 atoms, 60 k-points, bands at 97 k-points): 16 s on 4 vCPUs (Intel Xeon).", "r²SCAN single point with band energies, 4 runs (11 atoms, 60 k-points): from 8 s (bands at 320 k-points) to 14 s (bands at 260 k-points) on 16 vCPUs, summing to 45 s.", "BoltzTraP2, band interpolation and Boltzmann transport (11 atoms, 5 bands, 614 irreducible k-points): 6 s on 4 vCPUs (AMD EPYC).", "Together these used 13 vCPU-minutes."]}}